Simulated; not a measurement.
{"material": "amorphous Sn₄₂Ga₃₈Zn₂₀ oxide", "nominal_atomic_percent": {"Ga": 14.56, "O": 61.69, "Sn": 16.09, "Zn": 7.66}, "how_its_cells_were_made": "The learned potential PET-MAD-S 1.6 cooled 6 melts of about 99 atoms (starting temperature 3200 to 3600 K) at 71 to 78 K/ps, with its pressure corrected to DFT's, to 45% of their starting temperature, and then to 300 K in a few ps. VASP, in r²SCAN+rVV10 without spin, then relaxed each glass's atoms and volume at 0 K. Springs kept the hot anions from pairing. So fast a quench leaves more disorder than a real glass has, and the composition may really crystallise or unmix.", "cell": "Number 4 of 6. One cell's values scatter about the glass's.", "atoms_in_the_cell": {"Ga": 14, "O": 61, "Sn": 16, "Zn": 8}, "structure": {"method": "A learned potential's quench, last relaxed in r²SCAN+rVV10 by our DFT code.", "cubic_cell_side_angstrom": 10.728, "positions_angstrom": {"Ga": [[3.31, 1.33, 2.59], [5.98, 0.78, 10.05], [1.7, 9.28, 2.73], [9.8, 3.81, 2.17], [6.22, 3.12, 8.21], [6.38, 7.35, 8.38], [4.32, 8.52, 6.5], [3.03, 3.23, 8.11], [2.17, 10.63, 5.58], [3.88, 7.69, 3.81], [5.5, 6.25, 1.15], [8.84, 6.85, 1.77], [7.64, 4.51, 10.55], [7.12, 8.86, 0.27]], "O": [[8.71, 10.0, 7.57], [7.78, 7.13, 6.99], [0.49, 0.18, 6.38], [10.43, 10.28, 3.74], [10.5, 9.03, 9.31], [1.02, 5.89, 4.9], [3.09, 7.95, 2.18], [5.49, 0.67, 5.63], [3.94, 2.44, 9.44], [7.53, 10.62, 10.53], [2.73, 2.54, 1.28], [4.28, 5.34, 0.1], [10.16, 6.15, 8.05], [7.54, 9.58, 5.14], [7.67, 0.61, 2.91], [5.17, 6.44, 2.97], [6.32, 3.33, 10.04], [7.77, 8.08, 9.4], [5.67, 9.56, 2.03], [0.25, 3.74, 0.75], [6.05, 5.82, 5.54], [6.41, 1.25, 8.32], [2.49, 1.96, 6.85], [5.18, 8.75, 4.68], [3.51, 7.07, 5.52], [5.52, 3.93, 2.04], [4.55, 6.9, 7.92], [8.37, 7.3, 3.74], [8.45, 8.63, 1.46], [9.03, 4.24, 9.37], [5.49, 7.82, 0.12], [9.98, 6.55, 0.19], [1.26, 3.35, 9.11], [2.69, 8.55, 10.16], [4.98, 1.47, 3.35], [2.76, 10.52, 1.73], [7.33, 5.91, 1.02], [0.01, 0.98, 1.52], [10.01, 2.85, 3.73], [1.69, 0.72, 9.32], [3.13, 9.82, 6.97], [8.99, 5.06, 5.61], [2.37, 9.21, 4.4], [10.07, 8.2, 5.99], [8.24, 3.3, 1.29], [2.3, 1.27, 4.18], [4.05, 4.06, 4.77], [5.46, 1.59, 0.88], [7.61, 3.44, 7.03], [4.65, 10.26, 9.96], [10.04, 1.57, 9.34], [0.37, 8.68, 1.69], [7.19, 3.35, 4.03], [6.8, 5.52, 8.81], [5.86, 9.02, 7.46], [1.62, 6.22, 9.92], [10.51, 3.13, 6.62], [4.78, 3.6, 7.22], [8.48, 1.12, 5.83], [9.84, 5.56, 2.7], [2.53, 4.89, 7.37]], "Sn": [[0.94, 1.92, 0.05], [6.88, 10.69, 6.86], [6.8, 2.27, 2.26], [0.09, 4.97, 9.83], [0.77, 7.92, 10.65], [9.96, 6.51, 4.59], [4.21, 5.41, 6.41], [5.71, 4.72, 3.9], [9.54, 10.1, 5.5], [8.38, 5.2, 7.58], [9.34, 8.06, 7.98], [8.81, 3.02, 5.37], [4.07, 9.21, 0.85], [6.07, 10.42, 3.82], [0.6, 1.67, 7.77], [4.42, 3.34, 0.37]], "Zn": [[7.01, 7.58, 5.12], [3.07, 10.24, 8.85], [4.17, 2.19, 5.47], [9.16, 10.66, 9.49], [9.38, 10.24, 2.05], [0.45, 1.36, 3.42], [3.44, 6.61, 9.51], [0.94, 4.65, 6.27]]}}, "density": {"method": "The volume that VASP's r²SCAN+rVV10 gave after the learned potential's quench.", "known_error": "It was 4% from the measured density (root mean square) in 45 oxide glasses and dense films.", "g_per_cm3": 5.88}, "thermal_conductivity": {"method": "Calculated by the harmonic theory of Allen and Feldman, in r²SCAN+rVV10 without spin, by our plane-wave PAW DFT code. That relaxed the cell's atoms again at its volume, to 0.003 eV/Å, and found its force constants by perturbation theory, at 500 eV and Γ. They were interpolated to 4×4×4 wavevectors, with the long-ranged forces of the Born charges. A mode's diffusivity sums its couplings to the others by the heat flux, and we gave that sum's delta function a Gaussian's standard deviation of 1.1 meV, which is four spacings of the lower half of the modes. The modes have Bose–Einstein statistics, and the structure is frozen at every temperature. Anharmonicity, the long free paths of sound waves, any electrons' heat and a film's interfaces are left out.", "known_error": "It usually reads low, and it failed its check on films. For about 55 bulk oxide glasses at room temperature, it gave a median 0.8 of the measured value, and 0.65 to 1.1 for eight in ten. About a quarter of those were measured as diffusivities, which we multiplied by our own heat capacities. For 19 oxide and nitride films the median was 0.8 too, but that range was 0.5 to 1.6, and it predicted the changes between one laboratory's films no better than assuming none. In–Zn and In–Ga–Zn oxides read 0.45 to 0.75, and no oxide of Hf or Zr could be checked. Other temperatures are nearly unchecked, and the cold values can be much lower still, as Si₃N₄'s was at 100 K.", "at_300_k_w_per_m_k": 0.767, "along_x_y_and_z_at_300_k_w_per_m_k": [0.687, 0.772, 0.842], "by_temperature_w_per_m_k": {"100 K": 0.42, "150 K": 0.558, "200 K": 0.653, "250 K": 0.72, "300 K": 0.767, "400 K": 0.826, "500 K": 0.858, "600 K": 0.877}}, "dielectric_response": {"method": "Perturbation theory in r²SCAN+rVV10 by our DFT code, on a shifted 2×2×2 mesh, with the ions' part from the harmonic modes at Γ. One soft mode can dominate that part in a cell.", "known_error": "These weren't themselves checked against measurements. In 356 oxide cells both constants were a median 2% above those of a method in VASP, whose static constant erred by about 25% against measured oxides. That one was 1.6 to 1.8 times too high for five of nine films with much La or Zr, and only 0.4 to 0.6 of the four highest measured constants, those of Nb₂O₅, SrTa₂O₆, LaLuO₃ and a bismuth borate.", "electronic_dielectric_constant": 3.91, "static_dielectric_constant": 13.8, "mean_born_charges_e": {"Ga": 3.01, "O": -2.02, "Sn": 3.94, "Zn": 2.26}}, "run_times": ["r²SCAN+rVV10 relaxation, perturbation theory with a field and Allen–Feldman sums in our DFT code (99 atoms): 644 s on 16 vCPUs (AMD EPYC)."]}